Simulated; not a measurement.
{"property": "capture of carriers at a defect's level", "host": "crystalline InGaZnO₄, with Ga and Zn ordered in rows", "formula": "InGaZnO4", "space_group": "P2/m", "defect": "Se on a site of O", "symbol": "Se_O", "level": "(+3/+2)", "lies_on": "site 3 of O's 4 kinds (2 Ga and 2 Zn at a mean 2.03 Å in the crystal)", "method": "Every value is calculated by DFT, and not measured, in our plane-wave PAW DFT code. Each is under its method's name: the screened hybrid HSE06; DD-r²SCAN, which is r²SCAN with a share of 1/ε∞ = 0.247 of unscreened exact exchange; the middle-range hybrid HISS; or plain r²SCAN, whose gap is too narrow. The cell has 168 sites, on r²SCAN's lattice, with one mean-value k-point and smooth cutoffs centred on 510 eV (HSE06 and HISS) and 540 eV (DD-r²SCAN and r²SCAN). Each charge's start came from a search of many sites, shapes and spins in r²SCAN and HSE06. HSE06 relaxed those starts. To find two states that a downhill path joins, one charge's structure is then given the other charge and relaxed. Each method relaxed both states at those spins, and followed each along the line through the minima, with closed shells kept unpolarised. Lower electronic states were searched for at both minima's structures, and not at the other points. The points take a looser SCF tolerance than the default, which moved a test's energy by under 0.2 meV. Where the carrier leaves its orbital on the defect, the difference of the two curves is extended as a straight line. Levels have Kumagai and Oba's correction (Phys. Rev. B 89, 195205), and count from that method's own band edges. The ions beyond the cell are added, as a second vibration that a point charge displaces, to the relaxation energies, Huang–Rhys factors, light, barriers and cross-sections. Cross-sections follow Alkauskas, Yan and Van de Walle (Phys. Rev. B 90, 075202), on each method's anharmonic curves. All take HSE06's electron–phonon coupling with the bands within 26 meV of the edge, uncorrected for the cell's charge, and a point charge's Sommerfeld factor at HSE06's harmonic mean mass. That analysis is by our own code. There is no spin–orbit coupling, dispersion term, vibrational entropy or narrowing of the gap by vibrations.", "lab_check": {"result": "This kind missed most of the marks that were set before it was compared with measurements. Only its levels passed. The figures are HSE06's, mostly for Si, Ge and GaN, and no gate oxide or silicon nitride was checked.", "levels": "Passed in HSE06 and DD-r²SCAN, and missed in the other two. 55 of 57 were found, and missed by 0.13 eV on average (10% of the gap), and by up to 0.67. DD-r²SCAN's missed by 0.13, HISS's by 0.18 and r²SCAN's by 0.28. Differences within a host missed by 0.14 eV, which is 90% of their mean size, though those over 0.2 eV had the right sign in 93% of pairs. The only three in oxides (Ga₂O₃ and ZnO) were all about 0.4 eV too shallow (34 to 71% of their depth). HSE06's gaps of GaN and AlN are 8% too narrow, and the other hybrids' 5 to 16% too wide. Oxides' gaps may be further off.", "relaxation_energies": "Missed. 20 were too large by 0.17 eV on average (53% of the measured mean), as an offset and not a factor, and the other hybrids' were larger still. In GaN about 0.07 eV of that comes from how the measured ones are defined. Changes within a host were good to 28%, and those over 0.1 eV had the right sign in 96% of pairs. Ten phonon energies were 37% too low, largely as they leave out the ions beyond the cell.", "light": "Missed. All 16 energies were too low, by 0.45 eV on average (17%; DD-r²SCAN's missed by 12% and HISS's by 11%) and by up to 1.3 in ZnO, though changes over 0.2 eV within a host all had the right sign. Ten widths in GaN were within 11% on average, but their order was unreliable.", "cross_sections": "Missed badly. 30 of 44 got a value. The 16 that release under three times their relaxation energy were off by a median factor of 10, and by up to 10⁵. The other 14 were off by a median factor of about 6,000, and by up to 10¹⁰ or more, nearly all too low, as were all 7 at attractive centres.", "barriers": "Missed. The cross-sections' own had a value for only 11, which missed by 0.02 eV on average, or as much as their size. Of the 16 classical barriers on the curves, 8 were under 0.1 eV, and the rest were 0.12 to 2.3 eV. So a high barrier or a small cross-section here doesn't show that the real capture is slow."}, "known_error": "A random sample, of 69 levels of 25 defects, was repeated in HSE06 in a cell about twice as large, at one k-point. In gaps over 2 eV the levels moved by 0.3% of the gap on average, the relaxation energies by 1.5% of their mean and the barriers by 5% of theirs. In narrower gaps those were 1.3%, 7% and 27%, the last mostly in a few cases. Cross-sections typically moved under twofold, but at worst by over 10⁵ (in Ge). By the later, fuller set of those repeats, about one in nine distances between the minima, and one in seven Huang–Rhys factors, moved by 10% or more. Searching 26 crossings in all coordinates changed their barriers by about 20% of their mean, and lowered 5 by over 0.1 eV. In a small cell, VASP's HSE06 repeated 172 sums of the two relaxation energies to 0.3% of their mean in the wider gaps, and to 0.5% in the narrower. In one more it ended in another electronic state, and was 55% higher. A barrier that rests on an extended curve is rough. Searching 47 defects again, with three times the random moves, found a state that was over 0.1 eV lower at 5 of their 154 stable charges (3%), all in oxides.", "definitions": "Q is the mass-weighted distance along the straight line from the higher charge's minimum (x = 0) to the lower's (x = 1). A charge's relaxation energy is its energy at the other's structure above its own minimum. Its phonon energy is from the cell's curvature along Q about that minimum, and its Huang–Rhys factor counts the phonons in its relaxation. A barrier on the curves is the least classical energy at which the two states meet, with the carrier at its band's edge. Tunnelling or a crossing off the line can make a real activation energy far lower, and a repulsive centre's field adds to it. Marcus's is (released − λ)²/4λ, for the mean relaxation energy λ, where the two are within twofold. A capture is inverted if it releases more than the final charge's relaxation energy. Light's energies are vertical ones, between the level and that band's edge. They're given where they lie in the gap and both charges keep the carrier on the defect, and don't show that it glows. A width is at half height, for a Gaussian. It takes one vibration along the line for all those in the cell, and so is narrower than they would give wherever soft and stiff ones both take part. A cross-section is for direct capture by many phonons alone, into one final structure, and is the coefficient over √(3kT/m), with the density-of-states mass. It leaves out capture through excited or hydrogen-like states, other vibrations, Auger capture and light, so a real one can be far larger. The carrier is taken to be in its band, though many oxides trap holes by themselves. A host's atom between the sites, with an empty site beside it, has sometimes just swung aside by about 1 Å, with its bonds whole. A small v is a vacancy.", "notes_with_values_in_HSE06_unless_they_name_another_method": ["Some of these results are doubtful; see the notes after them."], "band_gap_eV": {"HSE06": 3.02, "DD-r²SCAN": 4.08, "HISS": 4.04, "r²SCAN": 1.79}, "level_above_valence_band_eV": {"HSE06": -0.07, "DD-r²SCAN": 0.42, "HISS": 0.31}, "distance_between_the_minima_u½Å": {"HSE06": 4.69, "DD-r²SCAN": 5.05, "HISS": 5.26}, "longest_move_of_an_atom_Å": {"HSE06": 0.26, "DD-r²SCAN": 0.28, "HISS": 0.3}, "part_of_each_relaxation_energy_from_ions_beyond_the_cell_eV": 0.26, "states": [{"charge": 3, "net_spin_μB": 1, "structure_in_HSE06": "One Se lies 0.84 Å from a 4-fold site of O, with 1 O at 1.75 Å, 1 Zn at 2.39 Å and 2 Ga at 2.51 to 2.54 Å. Of the host's other atoms, these have drawn together: In–O from 3.27 to 2.43 Å. Of the host's other atoms, these have drawn apart: O–Zn from 1.98 to 2.73 Å.", "relaxation_is_a_rough_one_from_an_extended_curve_in": "HSE06", "relaxation_energy_eV": {"HSE06": 0.83, "DD-r²SCAN": 0.9, "HISS": 0.99}, "phonon_energy_meV": {"HSE06": 17, "DD-r²SCAN": 17, "HISS": 18}, "Huang_Rhys_factor": {"HSE06": 37.0, "DD-r²SCAN": 41.0, "HISS": 45.0}}, {"charge": 2, "net_spin_μB": 0, "structure_in_HSE06": "One Se lies 0.71 Å from a 4-fold site of O, with 1 O at 1.81 Å, 1 Zn at 2.32 Å and 2 Ga at 2.42 Å. Of the host's other atoms, these have drawn apart: O–Zn from 1.98 to 2.68 Å.", "relaxation_energy_eV": {"HSE06": 1.25, "DD-r²SCAN": 1.37, "HISS": 1.47}, "phonon_energy_meV": {"HSE06": 20, "DD-r²SCAN": 19, "HISS": 19}, "Huang_Rhys_factor": {"HSE06": 54.0, "DD-r²SCAN": 61.0, "HISS": 66.0}}], "electron_capture": {"reaction": "Se_O(+3) + e⁻ → Se_O(+2)", "centre": "attractive", "energy_released_eV": {"HSE06": 3.09, "DD-r²SCAN": 3.66, "HISS": 3.74}, "barrier_rests_on_an_extended_curve_in": "DD-r²SCAN", "Marcus's_barrier_eV": {"HSE06": 1.01, "DD-r²SCAN": 1.4, "HISS": 1.28}, "emitted_light_eV": {"HSE06": 1.84, "DD-r²SCAN": 2.28, "HISS": 2.27}, "its_width_at_0_K_eV": {"HSE06": 0.48, "DD-r²SCAN": 0.48, "HISS": 0.49}, "doubts_on_the_cross_section": "An attractive centre often captures much faster through its hydrogen-like states.", "direct_multiphonon_cross_section_at_300_K_cm²": {"HSE06": 2.9e-21, "DD-r²SCAN": 1.4e-24, "HISS": 2.6e-24}, "its_range_among_the_hybrids_in_decades": 3.3, "in_HSE06": {"coupling_eV_per_u½Å": 0.017, "coupling_taken_at": "Se_O(+3)", "Sommerfeld_factor_at_300_K": 21.0, "coefficient_at_300_K_cm³_per_s": 6.8e-14, "cross_section_cm²": {"150 K": 1.2e-23, "450 K": 9.9e-20}, "its_activation_energy_near_300_K_eV": 0.23}}, "hole_capture": {"reaction": "Se_O(+2) + h⁺ → Se_O(+3)", "centre": "repulsive", "energy_released_eV": {"HSE06": -0.07, "DD-r²SCAN": 0.42, "HISS": 0.31}, "Marcus's_barrier_eV": {"HSE06": 0.3, "DD-r²SCAN": 0.11, "HISS": 0.17}, "absorbed_light_that_frees_the_carrier_eV": {"HSE06": 1.18, "DD-r²SCAN": 1.8, "HISS": 1.78}, "doubts_on_the_cross_section": "A point charge overstates the repulsion of so heavy or weakly screened a carrier.", "direct_multiphonon_cross_section_at_300_K_cm²": {"HSE06": "under 1e-24", "DD-r²SCAN": 1.6e-21, "HISS": 9.3e-23}, "in_HSE06": {"coupling_eV_per_u½Å": 0.024, "coupling_taken_at": "Se_O(+3)", "Sommerfeld_factor_at_300_K": 1.3e-06}}, "agreement_between_methods": {"the_level_lies": {"outside the gap": "HSE06", "in the gap's lower half": "DD-r²SCAN and HISS"}, "the_lower_barrier_on_the_curves_is": {"the hole's": "HSE06, DD-r²SCAN and HISS"}, "the_electron's_capture_is": {"inverted": "HSE06, DD-r²SCAN and HISS"}, "the_hole's_capture_is": {"not inverted": "HSE06, DD-r²SCAN and HISS"}, "range_of_λ_among_the_hybrids_as_percent_of_its_mean": 17}, "atoms_in_HSE06": {"orbital_that_takes_the_carrier": "By Löwdin's projections at x = 0.5 and one k-point, which can make like atoms differ, it has 39% on Se1 (mostly p), 22% on O2 (mostly p) and 6% on O1 (mostly p), and 3% on the half of the atoms that is furthest from the defect.", "bonds_and_near_distances_that_change_most_Å_from_+3_to_+2": ["Se1–O2 2.53 → 2.92", "In1–O5 2.428 → 2.734", "In1–O2 2.596 → 2.356", "Ga2–O3 2.022 → 2.258", "Zn2–Se1 3.181 → 3.003", "O2–In2 2.322 → 2.188", "Ga2–Se1 2.540 → 2.415"], "columns": "atom | place at x = 0, in Å from the defect's middle | move to x = 1, in Å | moments at x = 0 and 1, in μB | Bader charges likewise", "nearest_atoms": ["Se1 | 0.00 0.00 0.00 | 0.07 -0.06 0.19 | 0.39 0.00 | 0.37 0.04", "O1 | 0.85 0.37 -1.48 | -0.02 0.00 0.10 | 0.06 0.00 | -1.14 -1.16", "Zn1 | 1.91 1.10 0.93 | 0.04 -0.02 0.01 | 0.06 0.00 | 1.23 1.23", "Ga1 | -0.32 -2.47 0.31 | 0.00 0.02 0.01 | 0.01 0.00 | 1.87 1.86", "O2 | -2.00 0.65 -1.40 | -0.09 0.04 -0.21 | 0.29 0.00 | -1.19 -1.33", "Ga2 | -2.33 0.90 0.48 | 0.15 -0.08 -0.19 | 0.02 0.00 | 1.89 1.85", "In1 | -0.36 -0.35 -3.14 | -0.09 0.02 0.19 | 0.01 0.00 | 1.98 1.98", "Zn2 | -0.29 -0.25 3.16 | 0.03 0.01 0.01 | 0.00 0.00 | 1.33 1.32", "O3 | -1.94 0.62 2.44 | 0.03 -0.01 0.08 | 0.02 0.00 | -1.32 -1.32", "In2 | -1.99 2.62 -2.63 | -0.03 -0.02 -0.05 | 0.00 0.00 | 1.99 1.99", "O4 | -3.59 1.58 -3.56 | -0.09 0.05 -0.09 | 0.03 0.00 | -1.28 -1.30", "O5 | -0.28 -0.26 -5.56 | -0.02 0.01 -0.11 | 0.00 0.00 | -1.35 -1.35"]}, "curves_in_HSE06": {"columns": "x | Q in u½Å | the cell's energy in eV above its own minimum, of Se_O(+3) | of Se_O(+2). Brackets mark a point that the curve leaves out, as one charge's electrons are changing their state there or before it, and a dash one that wasn't obtained.", "points": ["-1.51 | -7.10 | 2.629 | –", "-1.18 | -5.53 | 1.442 | (4.684)", "-0.83 | -3.89 | 0.641 | 3.374", "-0.46 | -2.14 | 0.174 | 2.121", "0.00 | 0.00 | 0.000 | 0.991", "0.25 | 1.17 | 0.043 | 0.558", "0.50 | 2.34 | 0.161 | 0.249", "0.75 | 3.51 | 0.328 | 0.063", "1.00 | 4.69 | (0.482) | 0.000", "1.37 | 6.44 | (0.664) | 0.144", "1.76 | 8.26 | – | 0.607", "2.15 | 10.08 | – | 1.407", "2.55 | 11.97 | – | 2.606"]}, "host_crystal": {"primitive_cell_Å": ["6.6346 0.0248 0.0275", "-1.6479 2.8543 0.0000", "1.6985 0.9806 8.6074"], "supercell_matrix": [[-2, -3, 1], [0, 3, -1], [-1, -3, -1]], "nearest_image_Å": 13.2, "means_over_directions_in_r²SCAN": {"optical_permittivity": 4.05, "static_permittivity": 11.9, "mean_longitudinal_optical_phonon_meV": 70}, "masses_of_one_band_and_valley_in_HSE06": {"electron": {"density_of_states": 0.25, "harmonic_mean": 0.25}, "hole": {"density_of_states": 2.1, "harmonic_mean": 1.7}}}, "notes_on_the_results": {"notes_with_values_in_HSE06_unless_they_name_another_method": ["This Se_O(+3) lies 0.44 eV above the lowest that was found at that charge, which lies on site 2 of O's 4 kinds (1 Ga and 3 In at a mean 2.15 Å in the crystal). The level between the two charges' lowest states, which needs a change of site, is at 0.36 eV from the valence band's edge.", "Se_O(+3) is never the lowest charge (a negative U), by at least 0.67 eV: +4 and +2 are equal at 1.04 eV from the valence band's edge, though their lowest states and its own aren't all on one kind of site.", "In HSE06 the level lies outside the gap, so one of the two charges would give up its carrier to a band.", "In DD-r²SCAN and HISS the carrier changes its orbital on the defect between the minima. The curves keep to one orbital, so barriers beyond that change are less sure.", "In r²SCAN a carrier spread over the cell on relaxing, so there are no values."]}, "run_times": ["HSE06 relaxation and search for lower electronic states in our DFT code, 4 runs (168 atoms): 24 to 43 s each on one H200.", "HSE06 in our DFT code: both charges' relaxations, the points of both curves, and the searches for lower electronic states (168 atoms): 189 s on one H200.", "HSE06 relaxation of the perfect supercell, and band edges in the primitive cell, in our DFT code (168 atoms): 20 s on one H200.", "HSE06 electron–phonon couplings with the band edges in our DFT code (168 atoms): 141 s on one H200.", "DD-r²SCAN in our DFT code: both charges' relaxations, the points of both curves, and the searches for lower electronic states (168 atoms): 310 s on one H200.", "DD-r²SCAN relaxation of the perfect supercell, and band edges in the primitive cell, in our DFT code (168 atoms): 27 s on one H200.", "HISS in our DFT code: both charges' relaxations, the points of both curves, and the searches for lower electronic states (168 atoms): 334 s on one H200.", "HISS relaxation of the perfect supercell, and band edges in the primitive cell, in our DFT code (168 atoms): 41 s on one H200.", "r²SCAN in our DFT code: both charges' relaxations, the points of both curves, and the searches for lower electronic states (168 atoms): 1,638 s on 32 vCPUs (Intel Xeon).", "r²SCAN relaxation of the perfect supercell, and band edges in the primitive cell, in our DFT code (168 atoms): 18 s on 32 vCPUs (AMD EPYC)."]}